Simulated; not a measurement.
{"formula": "PtGe", "space_group": "P6_3/mmc", "property": "orbital make-up of the electronic states", "method": {"name": "r²SCAN, with Löwdin's projections of the states", "program": "our DFT code", "known_error": "In our tests on 61 crystals, our DFT code and VASP agreed within 0.05 eV on a centre and 1 point on a share nine times in ten, but another choice of orbitals often changes a share by 10 to 60% of itself, and typically moves a centre by 0.1 eV, or by 0.3 for an early metal's d and 0.7 for a metal's p."}, "notes": ["Our DFT code projects the states on free atoms' orbitals, made orthogonal by Löwdin's method, and our own script averages over energy, so counts and shares are approximate.", "A shell's centre is the mean energy of the middle 80% of its filled states, over all its element's atoms, and its marks are the means around their 10% and 90% points. Its count includes its share of the bonds, so a formally empty shell has one too.", "Energies are from the Fermi level, and states are counted down to −12 eV, or −17 for Ge 4s and Ge 4p. A shell may have gaps between its marks, so its centre is a mean and needn't be a level. Weight in a distant band can pull a mark far out, and the centre too.", "Densities of states are of both spins, and are converged to about 5%, except beside narrow peaks and in dips. Those at the Fermi level are averaged over about 0.1 eV, so beside a steep edge they take in its tail.", "The rest of the states lies in shells that aren't named, such as most elements' outer s, or in no orbital, as between the atoms. Most metals' empty p shells aren't projected on, so their neighbours' counts and shares take in part of that weight.", "These states are calculated without spin–orbit coupling, which would split Pt 5d."], "values": {"filled_shells": {"Pt 5d": {"electrons_per_atom": 8.9, "centre_eV": -4.21, "lower_mark_eV": -6.7, "upper_mark_eV": -2.2}, "Ge 4s": {"electrons_per_atom": 1.5, "centre_eV": -9.19, "lower_mark_eV": -11.3, "upper_mark_eV": -2.7}, "Ge 4p": {"electrons_per_atom": 2.6, "centre_eV": -4.31, "lower_mark_eV": -7.6, "upper_mark_eV": -0.8}}, "states_at_the_fermi_level_per_eV_per_atom": 0.41, "mean_states_per_eV_per_atom_in_ranges_from_the_fermi_level": {"−1.5 to 0 eV": 0.34, "−0.3 to 0 eV": 0.38, "0 to 0.3 eV": 0.43, "0 to 1.5 eV": 0.37}, "shares_at_the_fermi_level_percent": {"Ge 4p": 46, "Pt 5d": 35, "Ge 4s": 12, "the rest": 7}, "states_at_the_fermi_level_per_eV_per_atom_of_its_element": {"Pt 5d": 0.29, "Ge 4s": 0.096, "Ge 4p": 0.37}}, "structure": {"cell": {"a": 3.835, "c": 5.379}, "sites": [["Pt", "2a", 0, 0, 0], ["Ge", "2c", "1/3", "2/3", 0.25]], "relaxed_in": "r²SCAN", "starting_structure": "a calculated one from the Alexandria database"}, "ground_state": {"method": "r²SCAN", "program": "our DFT code", "energy_above_hull_meV_per_atom": 33, "magnetic_order": "none"}, "notes_on_the_results": {"notes": ["Within 1.5 eV of the Fermi level the density of states, per eV and atom and averaged over about 0.1 eV, is highest (0.44) at +0.10 eV. Within 1.5 eV of the Fermi level it is lowest (0.28) at −1.25 eV.", "The remaining notes are on the crystal's structure and ground state.", "The crystal lies 33 meV per atom above another structure of this formula, a measured one (COD 2107071) in space group Pnma."]}, "run_times": {"this_property": ["Our DFT code, r²SCAN single point with density of states (4 atoms, 847 k-points, 4,800-point k-mesh for the density of states): 16 s on 4 vCPUs (AMD EPYC)."]}}